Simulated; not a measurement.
{"film": "amorphous In–Sn–Zn oxide (In:Sn:Zn = 4:1:1)", "defect": "one H in an oxygen vacancy", "series": "Single H atoms in oxygen vacancies in amorphous In–Sn–Zn oxide (In:Sn:Zn = 4:1:1), from site to site", "method": "Plane-wave PAW DFT in our DFT code, at the one k-point (¼, ¼, ¼) and at the film's own fixed lattice. r²SCAN found the structures, with the middle of a smooth cutoff at 330 eV in the searches and then at 540 eV. HSE06, DD-PBE0 and HISS are single points at those structures, at 510 eV. DD-PBE0 has 1/ε∞ = 0.248 of exact exchange, by the film's calculated ε∞, and HISS is a double range-separated hybrid. An even number of electrons was relaxed without spin, and then tested for a lower magnetic state in r²SCAN, but in the hybrids only at saddles with a narrow gap. \"HSE06, relaxed\" is no single point, but has each structure converged again in HSE06. At each charge DFT relaxed starting structures about the site, and for a full shell that stayed there a learned potential proposed more. The lowest form at the site was taken, which needn't be the lowest in the cell. Where hops were searched, it then settled, step by step, into any lower minimum that it reaches with its electrons kept, either over less than 0.2 eV or, if that minimum is no hop away, by a way no higher than its lowest hop. Values are for the settled form unless they say otherwise. Only forms with the H on metal were searched, and a hydroxyl beside trapped electrons may lie lower, as one did by 1.1 eV in r²SCAN in a cell of amorphous SnO₂. Further electrons count as the defect's if a metal within 4.2 Å of the H has a good share of them, so their trap may be a new bond beside it. Some starts at −1 moved metals, an O or the H by 1 to 3 Å to make room for one, and how fast such a form arises is unknown. The learned potential followed up only the first round of those starts, and only where that gave a new or lower form. A formation energy has the Fermi level at the conduction edge, counts O from ½O₂ and H from ½H₂ at rest, and has Kumagai and Oba's correction for a charge's images. A level (q/q′) is the Fermi level at which those charges tie. Levels are counted from the same method's conduction edge in the perfect cell, with its atoms at rest, so a negative one is in the gap and a positive one in the band. That edge is at Γ, from a 2×2×2 mesh. Electrons that spread over more than a quarter of the atoms are the band's, and give no value. Atoms' shares and charges, lengths and harmonic wavenumbers are r²SCAN's. A free energy adds the ideal gas and three modes for each atom that comes or goes, and no other change in the film's vibrations or edges. To see whether the glass itself had relaxed, each full shell's form was undone, with any missing O put back in the best of up to 25 holes. A form one hop away wasn't, and may include such a gain. It's the end of one of the lowest few hops, and others may end lower. A metal counts as bonded to O and to H within 2.65 and 2.45 Å for In, 2.6 and 2.35 Å for Sn and 2.5 and 2.25 Å for Zn. A bond to O is broken or made if it passes that by 0.15 Å on both sides. Coordinates are in Å from the O, the vacant site, the H or the middle of two H.", "film's_making": "The film is modelled by 6 cubic and periodic cells of 150 atoms, with no surface and no hydrogen of their own. They're fully oxidised (In at +3, Sn at +4, Zn at +2), so no cation dopes them, and they have no carriers. A learned potential cooled each from a melt, at 30 K/ps from 1,900 to 700 K, at no pressure. Its cations began mixed at random, and cells so small can't show whether they would separate. r²SCAN relaxed the cells to zero pressure, though a cube keeps a shear stress, mostly of 1 to 2 GPa, and aged them: it put a vacancy (neutral, and +2) or a proton at each O, or a hydride beside each metal atom, relaxed, undid that and relaxed again, and kept forms that were over 0.04 eV lower with no O–O or metal–metal bond. A wider search can still find lower ones. A sputtered or ALD film isn't made so, and its structure may differ.", "known_errors": "A random sample of defects was repeated, across some tens of amorphous oxides of In or Sn with various other cations. At the same structures, 34 r²SCAN levels differed in VASP by 0.03 eV, and 70 formation energies by 0.05 (root mean squares; 2 and 4% of the gap). From each method's conduction edge, 136 levels lay on average 0.53 eV higher in r²SCAN than in the RPA with G₀W₀'s edge, and 0.38 higher in HSE06 (20 and 14% of G₀W₀'s gap). DD-PBE0's and HISS's differed from the RPA's by 2 and 4% of it (root mean squares), though their gaps are 19 and 23% wider. None of those was a one-electron level, or that of a hydroxyl's own search. The following tests are of the same methods in amorphous In–Ga–Zn oxides, and not in this film. At 34 sites r²SCAN's search was repeated with twice the effort and another seed. Of their 60 forms, 49 kept their energy within 0.05 eV. Seven came out lower, by up to 0.4 eV (about 30% of r²SCAN's gap), and four higher, by up to 0.75. Forms in five compositions were relaxed again in cells eight times as large, in r²SCAN at the lower cutoff and with no new search. Some bare vacancies then gave their electrons to the band, and fell by 0.4 to 1.5 eV (30% of r²SCAN's gap or more), so the small cell can hold forms that a film wouldn't. They were all three neutral ones whose filled level lay within 0.3 eV of the conduction edge, three of 13 from there to 0.7, and seven of nine at +1 within 0.6, but none of 13 deeper forms. With electrons kept at the defect, 39 levels moved by 0.05 eV (root mean square; 4% of that gap), and 81 formation energies by 0.06, but 20 others, in which more than five atoms move over 0.5 Å, by 0.18 (15%). Those tests were made before starts that rearrange the film were added at −1. With about twice the starts, that form's energy then stayed within 0.05 eV at 11 of 16 sites, fell at two, by up to 0.7 eV (about half of r²SCAN's gap), and rose at three, by up to 0.5. In cells eight times as large, 20 forms with two electrons trapped beside one H were relaxed again too. Five of the nine whose filled level lay over r²SCAN's conduction edge or within 0.3 eV of it gave them to the band, but none of 11 deeper ones. With their electrons kept, their levels moved by 0.05 eV (root mean square; 3% of r²SCAN's gap).", "lab_check": "Nothing that this method gives for defects in this film has been checked against measurements. Against six measured amorphous oxides with Sn or Mg, HSE06's gaps were on average 31% too narrow, and HISS's and DD-PBE0's 12 and 15% off (root mean squares). What follows is of the same method in oxides of In, Ga and Zn alone. We found no measured thermodynamic level or formation energy of this defect in an amorphous film, so those and their trends with composition are unchecked. In crystalline ZnO, r²SCAN makes H on an O site a shallow donor, as is observed. Five of hydrogen's harmonic wavenumbers in crystalline ZnO and In₂O₃ were 5.3% from measured ones in r²SCAN (root mean square, with the stretches' anharmonicity taken out), which just misses our bar of 5%. This defect's two were 8% low and 5% high. HSE06's gap of amorphous InGaZnO₄ is 21% under measured ones, and DD-PBE0's and HISS's are 8 to 9% over.", "cell": {"atoms": "In40 Sn10 Zn10 O90", "side_Å": 12.52, "film's_density_g/cm³": 6.72}, "site": "cell 1, site 129 (In3Sn), an O that was chosen at random, apart from its cell's others", "that_O_in_the_perfect_film": {"its_metals_(and_how_many_O_each_has)": "Sn at 2.02 Å (6 O), In at 2.13 Å (6 O), In at 2.20 Å (6 O), In at 2.62 Å (6 O)", "Bader_charge_e": -1.31, "electron's_potential_energy_over_the_mean_at_O_eV": 0.31, "atoms_within_3.5_Å_xyz": "O 0.00 0.00 0.00; Sn -1.48 -1.36 -0.20; In 2.09 -0.41 0.07; In -0.12 2.19 0.25; In 0.26 0.09 -2.60; O -0.21 1.93 -1.85; O -0.44 -1.98 -1.86; O 2.12 1.81 0.28; O -2.54 -0.66 1.28; O -0.14 1.63 2.46; O -0.52 -2.82 0.86; O -2.38 -0.21 -1.88; O 2.32 0.24 -2.00; O 2.21 -0.57 2.25; O 2.23 -2.43 -0.54; In -1.71 0.21 3.02"}, "cell's_gap_eV": {"r²SCAN": 0.85, "HSE06": 1.87, "DD-PBE0": 2.54, "HISS": 2.76, "HSE06, relaxed": 1.97}, "calculated_static_permittivity_in_the_correction": 15.4, "charges": [{"charge": "+1", "starting_structures": "24", "hydrogen_is": "H on metal", "hydrogen": [{"nearest_O_Å": 2.619, "its_metals": "Sn at 1.93 Å (5 O), In at 2.13 Å (5 O)", "Bader_charge_e": -0.5}], "from_the_chosen_site_Å": 0.2, "film's_change": {"furthest_move": "In by 0.19 Å"}, "atoms_within_3.5_Å_xyz": "H 0.00 0.00 0.00; Sn -1.49 -1.18 -0.32; In 2.11 -0.20 -0.06; In -0.17 2.55 0.17; O -0.38 -1.71 -1.95; O -0.29 1.97 -1.84; O -0.53 -2.61 0.77; O -2.51 -0.37 1.14; O 2.01 1.99 0.17; In 0.26 0.27 -2.87; O -0.18 1.81 2.29; O 2.17 -0.37 2.11; O -2.41 -0.04 -1.97; O 2.26 0.41 -2.11; O 2.21 -2.23 -0.61; In -1.73 0.38 2.95", "H's_wavenumbers_cm⁻¹": [1237, 796, 744], "formation_energy_eV": {"r²SCAN": 2.71, "HSE06": 2.7, "DD-PBE0": 3.0, "HISS": 3.4, "HSE06, relaxed": 2.73}, "of_which_the_images'_correction_in_r²SCAN_eV": 0.1, "a_lower_form_one_hop_away": {"hop": "from H on metal to a hydroxyl", "barrier_in_r²SCAN_eV": 1.45, "formation_energy_eV": {"r²SCAN": 2.41, "HSE06": 2.29, "DD-PBE0": 2.6, "HISS": 3.13}}, "to_add_for_a_free_energy_eV": {"for its O, against 0.2 bar of O₂": {"100 °C": -0.39}, "for its H, against 0.05 bar of H₂": {"100 °C": 0.29, "250 °C": 0.41}, "note": "Those two gases can't be in equilibrium together. In H₂, water sets a far lower potential for O, which wasn't calculated."}}, {"charge": "0", "starting_structures": "7, of which 6 gave electrons to the conduction band", "hydrogen_is": "H on metal", "hydrogen": [{"nearest_O_Å": 2.855, "its_metals": "Sn at 2.02 Å (3 O), In at 2.18 Å (5 O)", "Bader_charge_e": -0.45}], "trapped_electrons": {"of_the_highest_filled_level": "Sn with 3 O has 26% (and gains 0.84 e)"}, "from_the_chosen_site_Å": 0.31, "film's_change": {"furthest_move": "O by 2.43 Å", "move_over_0.5_Å": "4 O, 2 In and 1 Zn", "bonds_broken": "3 In–O, 2 Sn–O and 2 Zn–O", "bonds_made": "4 In–O and 1 Zn–O"}, "trapped_electrons'_Kohn–Sham_level_eV": {"r²SCAN": -0.55, "HSE06": -1.17, "DD-PBE0": -1.82, "HISS": -1.88, "HSE06, relaxed": -1.07}, "formation_energy_eV": {"r²SCAN": 6.17, "HSE06": 6.19, "DD-PBE0": 6.2, "HISS": 6.71, "HSE06, relaxed": 6.19}}, {"charge": "−1", "starting_structures": "77, of which 59 gave electrons to the conduction band, 1 trapped their charge elsewhere in the film and 1 went to another place or bonding", "hydrogen_is": "H on metal", "hydrogen": [{"nearest_O_Å": 2.639, "its_metals": "In at 1.82 Å (5 O), Sn at 2.25 Å (4 O), In at 2.41 Å (5 O)", "Bader_charge_e": -0.47}], "trapped_electrons": {"of_the_highest_filled_level": "Sn with 4 O has 26% (and gains 1.02 e)"}, "from_the_chosen_site_Å": 0.36, "film's_change": {"furthest_move": "O by 1.13 Å", "move_over_0.5_Å": "3 O", "bonds_broken": "1 In–O and 1 Sn–O", "bonds_made": "3 In–O"}, "atoms_within_3.5_Å_xyz": "H 0.00 0.00 0.00; In 1.79 -0.30 -0.19; Sn -1.92 -1.17 -0.13; In -0.43 2.37 0.04; O 1.77 1.96 0.03; O -0.70 1.83 -1.98; O -0.50 1.72 2.19; O 1.88 -0.47 2.06; O -0.74 -2.64 0.72; O -0.96 -1.66 -2.21; O 1.92 0.35 -2.26; In -0.11 0.18 -3.09; O 1.92 -2.33 -0.83", "H's_wavenumbers_cm⁻¹": [1362, 722, 650], "trapped_electrons'_Kohn–Sham_level_eV": {"r²SCAN": 0.38, "HSE06": -0.02, "DD-PBE0": -0.64, "HISS": -0.43, "HSE06, relaxed": -0.24}, "formation_energy_eV": {"r²SCAN": 4.89, "HSE06": 4.74, "DD-PBE0": 4.46, "HISS": 5.05, "HSE06, relaxed": 4.67}, "of_which_the_images'_correction_in_r²SCAN_eV": 0.06, "to_add_for_a_free_energy_eV": {"for its O, against 0.2 bar of O₂": {"100 °C": -0.39}, "for its H, against 0.05 bar of H₂": {"100 °C": 0.28}, "note": "Those two gases can't be in equilibrium together. In H₂, water sets a far lower potential for O, which wasn't calculated."}}], "level_(+1/−1)_from_the_conduction_edge_eV": {"r²SCAN": 1.09, "HSE06": 1.02, "DD-PBE0": 0.73, "HISS": 0.83, "HSE06, relaxed": 0.97}, "that_level_with_the_lower_forms_one_hop_away_eV": {"r²SCAN": 1.24, "HSE06": 1.23, "DD-PBE0": 0.93, "HISS": 0.96}, "stable_charge_at_the_conduction_edge,_before_any_hop": {"r²SCAN": "+1", "HSE06": "+1", "DD-PBE0": "+1", "HISS": "+1", "HSE06, relaxed": "+1"}, "those_methods_agree_on_it": true, "formation_energy_of_this_site's_vacancy_with_no_H,_before_any_settling_elsewhere,_by_charge_eV": {"+2": {"r²SCAN": 2.77, "HSE06": 2.87, "DD-PBE0": 3.48, "HISS": 4.04, "HSE06, relaxed": 2.93}, "0": {"r²SCAN": 3.43, "HSE06": 3.26, "DD-PBE0": 3.27, "HISS": 3.81, "HSE06, relaxed": 3.24}}, "energy_of_filling_it_from_H₂,_for_each_H,_with_electrons_at_the_conduction_edge_eV": {"from charge 0 to +1": {"r²SCAN": -0.72, "HSE06": -0.56, "DD-PBE0": -0.27, "HISS": -0.41, "HSE06, relaxed": -0.51}, "from charge +2 to +1": {"r²SCAN": -0.05, "HSE06": -0.18, "DD-PBE0": -0.48, "HISS": -0.64, "HSE06, relaxed": -0.2}}, "notes": ["At charge 0, in r²SCAN, the highest filled level lies over the conduction edge or within 0.6 eV of it, so in a larger cell the band may take its electrons.", "At charge 0, the form given is a separate and much higher structure, and not the lowest charge's form with one electron fewer, so no level is taken from it.", "At charge −1, in r²SCAN, HSE06 and relaxed HSE06, the highest filled level lies over the conduction edge or within 0.3 eV of it, so in a larger cell the band may take its electrons."], "note_on_the_runs": "A run of rough relaxations has up to four, with the time of all and the steps of the longest.", "run_times": ["rough r²SCAN relaxations of a search, in our DFT code, 43 runs (150 atoms): 59 to 2,503 s each on 4 vCPUs (AMD EPYC, Intel Xeon).", "relaxations with a learned potential, and not DFT, 2 runs (150 atoms): 7 to 9 s each on one shared H100.", "r²SCAN relaxation and single point, in our DFT code, 4 runs (150 atoms): 119 to 544 s each on 8 vCPUs (AMD EPYC, Intel Xeon).", "single points in HSE06, DD-PBE0, HISS, with the search for lower states, in our DFT code, 4 runs (150 atoms): 49 to 127 s each on one H100.", "HSE06 relaxation and single point, in our DFT code, 4 runs (150 atoms): 21 to 56 s each on one H100.", "r²SCAN force constants by finite differences, in our DFT code, 3 runs (150 atoms): 145 to 334 s each on 8 vCPUs (AMD EPYC, Intel Xeon).", "the molecule O₂ in each method, in our DFT code (2 atoms): 44 s on one H200.", "the molecule H₂ in each method, in our DFT code (2 atoms): 56 s on one H200.", "single points in r²SCAN, HSE06, DD-PBE0, HISS, with the search for lower states, in our DFT code (150 atoms): 110 s on one H100.", "single points in HSE06, with the search for lower states, in our DFT code (150 atoms): 36 s on one H100."]}